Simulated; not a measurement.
{"formula": "YbHg3", "space_group": "P6_3/mmc", "property": "plasma frequency and Fermi velocity", "method": {"name": "r²SCAN", "program": "The DFT code and BoltzTraP2 26.3.1", "known_error": "In our tests on 28 metals, its plasma frequencies missed the measured ones by 13% in the median and were mostly too high, most of all in the magnets Fe and FeSn, at 1.7 and 2.6 times the measured."}, "notes": ["BoltzTraP2 interpolated the bands from 1520 irreducible k-points. The sums over the Fermi surface are at 300 K, without spin–orbit coupling. The plasma frequency is Drude's, unscreened. All electrons are taken to have one mean free path λ, which isn't calculated. Correlations that make electrons heavier are left out.", "The remaining notes are on the crystal's structure and ground state.", "r²SCAN binds trivalent Yb too weakly, by about 0.6 eV for each Yb atom beyond its usual error, and divalent YbCl₂ by 0.4, in our tests against measurement. It also puts Yb's filled 4f levels too high, which narrows the gap of a compound of divalent Yb or closes it."], "caution": "The crystal's structure or ground state is in some doubt; see the notes after the results.", "values": {"plasma_frequency_eV": 5.34, "rms_fermi_velocity_1e5_m_per_s": 6.98, "resistivity_times_mean_free_path_1e-16_ohm_m2": 12.7, "lowest_plasma_frequency_eV": 5.32, "highest_plasma_frequency_eV": 5.35, "resistivity_times_mean_free_path_along_best_axis_1e-16_ohm_m2": 12.1, "resistivity_times_mean_free_path_along_worst_axis_1e-16_ohm_m2": 12.9}, "structure": {"cell": {"a": 6.622, "c": 5.043}, "sites": [["Yb", "2c", "1/3", "2/3", 0.25], ["Hg", "6h", 0.8358, 0.6716, 0.25]], "relaxed_in": "r²SCAN", "starting_structure": "a calculated one from the Materials Project"}, "ground_state": {"method": "r²SCAN", "program": "dft", "energy_above_hull_meV_per_atom": 0, "magnetic_order": "none"}, "notes_on_the_results": {"notes": ["The plasma frequency is 5.35 eV in the ab plane and 5.32 along c, with a root mean square of 5.34. On their own k-mesh, these sums have 0.54 states per eV and atom at the Fermi level.", "The resistivity times λ is 12.9 × 10⁻¹⁶ Ω m² in the ab plane and 12.1 along c, with a harmonic mean of 12.7.", "The remaining notes are on the crystal's structure and ground state.", "Spin–orbit coupling takes the ground state's density of states at the Fermi level from 0.54 to 0.83 per eV per atom. So large a change may come from a sharp peak, and is then unreliable."]}, "run_times": {"this_property": ["r²SCAN single point with band energies, 2 runs (8 atoms, 288 k-points): 32 s (bands at 40 k-points) and 44 s (bands at 98 k-points) on 4 vCPUs (AMD EPYC).", "r²SCAN single point with band energies, 7 runs (8 atoms, 288 k-points): from 18 s (bands at 240 k-points) to 56 s (bands at 1,520 k-points) on 16 vCPUs (AMD EPYC), summing to 3.5 min.", "BoltzTraP2, band interpolation and Boltzmann transport, 5 runs (8 atoms, 19 bands): from 28 s (240 irreducible k-points) to 49 s (1,520 irreducible k-points) on 4 vCPUs (AMD EPYC), summing to 2.9 min.", "Together these used 72 vCPU-minutes."]}}